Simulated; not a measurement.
{"step": "Hf(NH)I2* → HfNI2* + H*", "face": "HfN(100)", "about": "Part of a network of reactions for the thermal atomic layer deposition of HfN on itself. The slab was cut from the crystal at rev-vdW-DF2's lattice (a = 4.529 Å), and is 6.9 Å thick, with its lowest 50% of atoms held and Hf and N outermost. In rev-vdW-DF2 it had the lowest surface energy of 6 endings with the film's own formula, of 6 low-index faces that aren't polar, each in its smallest cell. In rev-vdW-DF2's tests of this slab with Cl, CO and an adatom, a finer k-mesh than the energies' moved an energy of adsorption by up to 0.02 eV (1.1%), a wider cell (where the site was the same) by 0.01 eV (0.6%), and more held layers by 0.07 eV (3.0%), where the percentages are of those energies' mean size. Its low work function can bring the program's warning of density in the vacuum, but 7.5 Å more vacuum moved the energies of NH₃, NH₂ and Br by at most 0.001 eV (0.1% of their binding). Vibrations are taken on a rigid slab, so by the reduced mass the stretch of a bond to one of its N, other than H's, can be a quarter or more too low.", "method": "Plane-wave PAW DFT in our DFT code. rev-vdW-DF2 made the structures and vibrations, from starts that learned potentials proposed, and r²SCAN+rVV10, optB88-vdW and RPBE are single points on those structures. optB88-vdW is close kin to rev-vdW-DF2, so their agreement shows little, and RPBE has no dispersion, so it binds large fragments too weakly. A star marks what is adsorbed. Each fragment is alone in its cell on a clean face, where a film that grows is crowded and rough. Energies are electronic, with no zero-point energy unless they say so. The slab is Hf40N40, with its lowest 40 atoms held, in a cell of 1.03 nm² by 22.5 Å, with a dipole correction. Its k-mesh is 2×2 shifted for structures and 3×3 for energies, which are extrapolated from a Gaussian smearing of 0.2 eV. Each energy had a search for lower electronic states. rev-vdW-DF2's also tested for a magnet, and the other methods have spin only where it found one. Wavenumbers are with the slab held still, so by the reduced mass the stretch of a bond to one of its atoms is too low, by up to about half where that atom is much the lighter. Reactants and products are each at their lowest found, and apart, from runs that aren't among those timed here. Atoms count as bonded within 1.22 times the sum of their covalent radii plus 0.1 Å, and hollows of different stacking aren't told apart.", "search": "The learned potential PET-MAD began 18 scans and 40 guesses with the bonds half made, and refined the lowest, which it also tried at 24 other places. Another learned potential climbed from 32 copies of the lowest tops. DFT tried 1 of the lowest paths, and a lower one may exist. Moves between sites and conformers are taken to be faster than the step. One calculator jumped between all these structures, which is the likely cause of any warning on its trajectory's energy.", "known_errors": ["Against 15 barriers of small molecules on Ru, Rh, Ir and NiAl, derived from measurements (three are those of functionals that match molecular beams, one of them RPBE), the mean absolute error was 0.41 eV (46% of the mean size) in rev-vdW-DF2, 0.50 (55%) in r²SCAN+rVV10, 0.35 (39%) in optB88-vdW and 0.16 (18%) in RPBE. On average rev-vdW-DF2 put the 7 from the gas 0.56 eV (77%) too low, the 5 splittings on the surface 0.29 eV (31%) too low and the 3 recombinations 0.28 eV (22%) too high. In rev-vdW-DF2, 29 differences between them of over 0.2 eV (0.87 on average) were 58% off, and 86% had the right sign. So rev-vdW-DF2 missed our pass mark (0.2 eV and 25%, with differences under 50% off and 85% right in sign). RPBE met it. Trends between faces are barely tested. No measured case had a halogen, a precursor or a large ligand, or was on Mo or a silicide.", "In all 26 whole reactions that were checked against tabulated enthalpies (of metal halides, carbonyls and RuO₄), all four methods put the way from the gaseous precursor to the film too far uphill, by a mean 1.6 to 1.9 eV a molecule (47% to 57% of the mean size). Their spread doesn't show this error, and how it's shared among the steps is unknown.", "A random 162 steps were searched again on PET-MAD alone, about three times as hard and from another seed. In rev-vdW-DF2 its top was over 0.1 eV lower (about 14% of a typical barrier) in 24, and that much higher in 11. Only 10 of the lower ones were converged saddles that lead to the products, and those were at most 0.5 eV lower.", "As a test of the program alone, VASP made r²SCAN+rVV10 single points on the same structures for 1099 steps of smaller fragments without spin. Its barriers differed from our DFT code's by a mean 0.004 eV (0.6% of their mean size), and by at most 0.03."], "outcome": "The top is a saddle that was converged on DFT's forces, with a negative curvature along its mode. DFT relaxations from its two sides gave the structures before and after it. Those could stop at 0.05 eV/Å, so either may be a shelf and no true minimum.", "top_above_the_reactants_eV": {"rev-vdW-DF2": 0.95, "r²SCAN+rVV10": 1.0, "optB88-vdW": 0.96, "RPBE": 1.01, "range": "0.06 eV, 6% of their mean size (0.05 eV without RPBE)"}, "reaction_energy_eV": {"rev-vdW-DF2": 0.03, "r²SCAN+rVV10": -0.02, "optB88-vdW": -0.08, "RPBE": -0.07, "range": "0.11 eV, of values near zero (0.11 eV without RPBE)", "signs": "too near zero to tell"}, "rates": {"about": "By transition-state theory, at kT/h over the highest in free energy of the top and the two sides, with no tunnelling, diffusion or count of equivalent paths. Where two fragments meet, a constant is per site, and is to be multiplied by both coverages. The adsorbate's atoms vibrate harmonically on a rigid slab, with imaginary modes and those under 50 cm⁻¹ raised to that, which understates the entropy of what is loosely bound.", "°C": [200, 300, 400], "forward": {"rev-vdW-DF2_zero_point_change_to_the_top_eV": -0.12, "rev-vdW-DF2_prefactor_over_the_top_at_300_°C_per_s": "3.9e+12", "log10_rate_constant_per_s": {"rev-vdW-DF2": [3.7, 5.3, 6.4], "r²SCAN+rVV10": [3.1, 4.8, 6.0], "optB88-vdW": [3.6, 5.2, 6.3], "RPBE": [3.0, 4.7, 5.9], "range": [0.7, 0.6, 0.5], "range_without_RPBE": [0.6, 0.5, 0.4]}}, "backward": {"rev-vdW-DF2_zero_point_change_to_the_top_eV": -0.01, "rev-vdW-DF2_prefactor_over_the_top_at_300_°C_per_s": "7.3e+12", "log10_rate_constant_per_s": {"rev-vdW-DF2": [3.2, 4.9, 6.1], "r²SCAN+rVV10": [2.0, 3.9, 5.3], "optB88-vdW": [1.8, 3.8, 5.2], "RPBE": [1.4, 3.4, 4.9], "range": [1.8, 1.5, 1.2], "range_without_RPBE": [1.4, 1.1, 0.9]}}}, "in_rev-vdW-DF2": {"apart": {"Hf(NH)I2*": "Hf to 4 Hf and 1 N; I to 1 Hf (×2); N to 1 Hf", "HfNI2*": "Hf to 4 Hf and 1 N; I to 1 Hf (×2); N to 1 Hf", "H*": "H to 1 Hf"}, "along_the_path": {"before": {"eV_against_the_top_on_the_structures_mesh": -0.88, "parting_N4–H5_Å": 1.02, "bonded": "Hf to 4 Hf and 1 N; I to 1 Hf (×2); N to 1 Hf"}, "top": {"eV_against_the_top_on_the_structures_mesh": 0.0, "parting_N4–H5_Å": 1.38, "bonded": "Hf to 4 Hf and 1 N; I to 1 Hf (×2); N to 1 Hf"}, "after": {"eV_against_the_top_on_the_structures_mesh": -1.63, "parting_N4–H5_Å": 2.85, "bonded": "Hf to 4 Hf and 1 N; I to 1 Hf (×2); N to 1 Hf; H to 1 Hf"}}, "at_the_top": {"bonds_to_the_slab_Å": {"Hf1–N(s)": [2.11], "Hf1–Hf(s)": [3.04, 3.15, 3.23, 3.27], "I2–Hf(s)": [2.99], "I3–Hf(s)": [3.02], "N4–Hf(s)": [2.07]}, "own_bonds_Å": {"Hf1–I2": 2.97, "Hf1–I3": 3.01, "Hf1–N4": 1.92, "Hf1–H5": 1.96}, "bader_charge_e": -1.09, "bader_charges_e": {"Hf1": 1.64, "I2": -0.62, "I3": -0.65, "N4": -1.31, "H5": -0.14}, "work_function_eV": {"clean": 2.87, "with_it": 4.07}, "d_band_centre_of_the_bonded_atoms_when_clean_eV": 1.44, "largest_move_of_a_slab_atom_Å": 0.29, "wavenumbers_cm-1": "1292i 30 43 58 70 86 93 119 123 167 237 516 727 795 1490", "structure_Å": "Hf1 0.00 0.00 2.14; I2 2.68 -1.02 2.91; I3 1.02 2.72 2.91; N4 -1.20 -1.50 2.11; H5 -1.93 -0.33 1.99; Hf(s) 1.12 2.17 -0.05; Hf(s) 2.18 -0.98 -0.04; Hf(s) -2.02 1.12 -0.01; Hf(s) -0.99 -2.06 0.13; N(s) 0.10 0.06 0.03"}}, "run_times": ["a search for a fragment's poses with the learned potential PET-MAD (85 atoms): 386 s on 16 vCPUs (AMD EPYC).", "a search for a step's saddles with the learned potential PET-MAD (85 atoms): 521 s on 16 vCPUs (AMD EPYC).", "rev-vdW-DF2 search for a saddle and its ends in our DFT code, with the learned potential PET-MAD choosing the steps (85 atoms): 921 s on 16 vCPUs (Intel Xeon).", "rev-vdW-DF2 relaxation of a slab in our DFT code (80 atoms): 41 s on 16 vCPUs (AMD EPYC).", "rev-vdW-DF2 single point on a slab in our DFT code, with a search for lower electronic states, 3 runs (80 to 85 atoms): 29 to 1,211 s each on 16 vCPUs (AMD EPYC, Intel Xeon).", "r²SCAN+rVV10 single point on a slab in our DFT code, with a search for lower electronic states, 2 runs (80 to 85 atoms): 399 to 409 s each on 16 vCPUs (Intel Xeon).", "optB88-vdW single point on a slab in our DFT code, with a search for lower electronic states, 2 runs (80 to 85 atoms): 76 to 164 s each on 16 vCPUs (AMD EPYC, Intel Xeon).", "RPBE single point on a slab in our DFT code, with a search for lower electronic states, 2 runs (80 to 85 atoms): 51 to 66 s each on 16 vCPUs (AMD EPYC).", "searches for saddles and their ends with a learned potential, and not DFT (85 atoms): 14 s on one shared H100.", "rev-vdW-DF2 force constants of an adsorbate by finite differences in our DFT code (85 atoms): 556 s on 16 vCPUs (Intel Xeon)."]}